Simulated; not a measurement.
{"material": "Sn(100) on HfO₂(100) (polar orthorhombic hafnia structure)", "family": "metal films on oxides and halides", "design": {"metal": "Sn(100)", "substrate": "o-HfO2(100)"}, "interface": "Sn(100) on HfO₂(100) (polar orthorhombic hafnia structure)", "metal_structure": "β-tin", "model": "A clean film on a clean face, at 0 K. It is strained to a common cell with at least six of its atoms to a layer, and never to a smaller one or a multiple of that, even where the two lattices match, so it usually meets the face at many different sites. The work of adhesion is the work to part them, or twice the metal's surface energy if that is less. The contact angle follows from it by the Young–Dupré equation.", "method": "r²SCAN+rVV10 with PAW at 450 eV, in the DFT code. The learned potential PET-MAD searched for the face's reconstruction and the film's placing, and DFT relaxed the lowest that it found, with the ceramic's lower half held and the film's outer layers rigid. There is no dipole correction. Each material's crystal and surface energy, and an insulator's band edges, were calculated once beforehand, and aren't among this design's timed runs.", "check_against_measurements": {"summary": "The work of adhesion was compared with published wetting, mostly read at second hand (Harding 1970, Ogino 1973, Li 1992, Gladkikh 2015, and others). Nearly all is of liquid drops, whose works were divided by 0.78, the median ratio of the liquids' measured tensions to the calculated surface energies. On 46 pairs, changes were 0.73 J/m² off, against 0.84 for predicting none, but changes of substrate alone were no better than predicting none, and Fe, Co and Ni on silica came out about 1 J/m² too low. So the least change is supported only for a change of metal. A single contact angle, fitted to all pairs, does better, at 0.60. Pairs that reacted in the laboratory were left out, though some are allowed here, such as Ti on MgO. The angle was not scored, and the height and the barrier are unchecked. Three pairs that were found later, on Y₂O₃ and BaTiO₃, were missed by 0.4 to 0.6 J/m², and leave those figures nearly as they are. Only 16 of the listed crystals were compared, so the rest are unchecked, as are films of Sb, Bi and compounds.", "properties": {"work of adhesion": {"bar": "missed, with an error in a change of 0.73 J/m² where at most 0.45 was allowed, and 73% of signs right where 80% were needed", "least_change_taken_as_resolved": "0.8 J/m²"}}, "failed": {"a work of adhesion's change between two substrates": "an error in a change of 0.68 J/m², against a bar of 0.45 and 0.60 for predicting no change"}}, "known_limit": "The work to part is the strained film's, while the metal's surface energy is the unstrained one. The contact angle, the cap on the work of adhesion and any interface energy therefore mix the two, and may be biased where the strain changes the film's area by over 5%, as it does in this cell. The size of that bias wasn't calculated.", "warnings": ["To fit the cell, the film is strained by over 7% in one direction, far more than a thick film would hold. The work to part is that strained film's, while the metal's surface energy, which sets the contact angle and caps the work of adhesion, is the unstrained one."], "work_of_adhesion_J_per_m2": 0.41, "work_to_part_J_per_m2": 0.41, "work_to_part_before_sides_relax_J_per_m2": 0.47, "work_to_part_by_PET_MAD_J_per_m2": 0.22, "given_back_as_sides_relax_J_per_m2": {"film": 0.02, "ceramic": 0.04}, "contact_angle_degrees": 108, "metal_surface_energy_J_per_m2": 0.59, "ceramic_surface_energy_mean_of_both_faces_J_per_m2": 1.98, "first_layer_above_highest_ceramic_atom_angstrom": 2.55, "first_layer_to_nearest_ceramic_atom": {"Sn–O": {"least_angstrom": 2.44, "mean_angstrom": 3.13, "film_atoms": 10, "film_atoms_near_the_least": 2, "near_means_within_angstrom": 0.35}, "Sn–Hf": {"least_angstrom": 3.46, "mean_angstrom": 3.91, "film_atoms": 10, "film_atoms_near_the_least": 2, "near_means_within_angstrom": 0.35}}, "in_the_top_angstrom_of_a_cell_of_the_bare_face": "2 O and 1 Hf", "area_angstrom2": 101.3, "film_principal_strains": [0.0824, 0.0107], "angle_as_laid_between_film_shortest_in_plane_bond_and_face_shortest_repeat_degrees": 4.4, "k_mesh": [4, 2, 1], "electron_barrier_with_HSE06_edges_eV": 1.77, "ceramic_HSE06_gap_on_its_mesh_eV": 6.14, "barrier_range_over_the_middle_atoms_eV": 0.27, "barrier_definition": "The bulk's HSE06 conduction edge, lined up on the electrostatic potential at the slab's middle atoms, less the slab's r²SCAN+rVV10 Fermi level. The range is the span of those atoms' line-ups. That span is between single sites of a thin, relaxed slab, and isn't the mean's error. In 173 test designs the innermost atoms alone moved the mean by at most about 0.25 eV.", "bulk_HSE06_and_r2SCAN_edges_seconds_on_16_CPUs": 103, "crystals": ["HfO₂ is indexed in Pca21, with a = 5.230 Å, b = 5.018 Å, c = 5.045 Å, as DFT relaxed it. It started from the Materials Project's entry mp-685097, which PET-MAD relaxed first."], "structure_relaxed_by_PET_MAD": {"cell_angstrom": [[5.018, 5.045, 0.0], [-10.036, 10.09, 0.0], [0.0, 0.0, 32.258]], "elements": ["O", "O", "O", "O", "O", "O", "O", "O", "Hf", "Hf", "Hf", "Hf", "Hf", "Hf", "Hf", "Hf", "O", "O", "O", "O", "O", "O", "O", "O", "O", "O", "O", "O", "O", "O", "O", "O", "Hf", "Hf", "Hf", "Hf", "Hf", "Hf", "Hf", "Hf", "O", "O", "O", "O", "O", "O", "O", "O", "O", "O", "O", "O", "O", "O", "O", "O", "Hf", "Hf", "Hf", "Hf", "Hf", "Hf", "Hf", "Hf", "O", "O", "O", "O", "O", "O", "O", "O", "O", "O", "O", "O", "O", "O", "O", "O", "Hf", "Hf", "Hf", "Hf", "Hf", "Hf", "Hf", "Hf", "O", "O", "O", "O", "O", "O", "O", "O", "Sn", "Sn", "Sn", "Sn", "Sn", "Sn", "Sn", "Sn", "Sn", "Sn", "Sn", "Sn", "Sn", "Sn", "Sn", "Sn", "Sn", "Sn", "Sn", "Sn", "Sn", "Sn", "Sn", "Sn", "Sn", "Sn", "Sn", "Sn", "Sn", "Sn", "Sn", "Sn", "Sn", "Sn", "Sn", "Sn", "Sn", "Sn", "Sn", "Sn"], "positions_angstrom": [[0.029, 6.309, 5.5], [-4.989, 6.309, 5.5], [-4.989, 11.354, 5.5], [0.029, 1.264, 5.5], [-2.546, 9.019, 5.725], [-7.564, 9.019, 5.725], [2.472, 3.974, 5.725], [-2.546, 3.974, 5.725], [-3.812, 7.586, 6.446], [-3.812, 12.631, 6.446], [1.206, 2.541, 6.446], [1.206, 7.586, 6.446], [-1.207, 10.19, 6.627], [-6.225, 10.19, 6.627], [3.811, 5.145, 6.627], [-1.207, 5.145, 6.627], [-2.273, 6.712, 7.285], [-2.273, 11.757, 7.285], [-7.291, 11.757, 7.285], [2.745, 6.712, 7.285], [-4.897, 8.863, 7.59], [-4.897, 13.908, 7.59], [0.121, 3.818, 7.59], [0.121, 8.863, 7.59], [-4.887, 6.352, 8.073], [-4.887, 11.396, 8.073], [0.131, 1.307, 8.073], [0.131, 6.352, 8.073], [-2.229, 9.333, 8.456], [-7.247, 9.333, 8.456], [2.789, 4.288, 8.456], [-2.229, 4.288, 8.456], [-1.204, 7.609, 9.026], [-6.222, 7.609, 9.026], [-6.222, 12.653, 9.026], [-1.204, 2.564, 9.026], [-3.864, 10.125, 9.335], [-8.882, 10.125, 9.335], [1.154, 5.08, 9.335], [-3.864, 5.08, 9.335], [-2.871, 6.874, 9.875], [-2.871, 11.919, 9.875], [-7.889, 11.919, 9.875], [2.147, 6.874, 9.875], [-0.204, 8.826, 10.414], [-5.222, 8.826, 10.414], [-5.222, 13.871, 10.414], [-0.204, 3.781, 10.414], [-0.204, 6.303, 10.576], [-5.222, 6.303, 10.576], [-5.222, 11.348, 10.576], [-0.204, 1.258, 10.576], [-2.855, 9.355, 11.113], [-7.866, 9.353, 11.111], [2.162, 4.31, 11.112], [-2.85, 4.31, 11.112], [-3.852, 7.594, 11.622], [-3.863, 12.643, 11.615], [1.165, 2.549, 11.623], [1.155, 7.598, 11.615], [-1.185, 10.101, 11.933], [-6.209, 10.11, 11.944], [3.832, 5.056, 11.931], [-1.191, 5.066, 11.945], [-2.249, 6.766, 12.552], [-2.258, 11.81, 12.563], [-7.268, 11.808, 12.554], [2.761, 6.766, 12.559], [-4.909, 8.821, 12.964], [-4.909, 13.872, 12.924], [0.109, 3.777, 12.964], [0.109, 8.826, 12.926], [-4.926, 6.289, 13.408], [-4.908, 11.334, 13.418], [0.095, 1.247, 13.405], [0.109, 6.286, 13.422], [-2.282, 9.228, 13.722], [-7.298, 9.217, 13.729], [2.734, 4.181, 13.719], [-2.281, 4.17, 13.731], [-1.231, 7.626, 14.332], [-6.296, 7.589, 14.29], [-6.244, 12.675, 14.331], [-1.281, 2.54, 14.289], [-3.83, 10.069, 14.552], [-8.852, 10.081, 14.556], [1.185, 5.017, 14.553], [-3.839, 5.029, 14.556], [-2.58, 6.484, 15.277], [-2.59, 11.504, 15.294], [-7.589, 11.531, 15.28], [2.429, 6.452, 15.289], [0.013, 8.764, 15.493], [-5.025, 8.753, 15.572], [-5.0, 13.814, 15.491], [-0.005, 3.692, 15.57], [-5.064, 18.748, 17.837], [-6.053, 21.666, 18.262], [-12.041, 19.708, 18.264], [-13.123, 22.78, 18.248], [-4.086, 15.771, 18.275], [-7.032, 14.665, 18.245], [-8.105, 17.722, 18.264], [-9.092, 20.794, 18.266], [-10.047, 23.73, 17.835], [-11.066, 26.686, 18.271], [-6.527, 13.026, 20.92], [-7.564, 16.035, 20.914], [-8.54, 19.085, 20.96], [-9.554, 22.112, 20.956], [-10.53, 25.086, 20.946], [-4.627, 17.336, 20.95], [-5.601, 20.318, 20.962], [-11.644, 18.298, 20.941], [-12.623, 21.342, 20.915], [-13.655, 24.365, 20.933], [-4.945, 18.316, 23.825], [-5.949, 21.342, 23.825], [-11.97, 19.325, 23.825], [-12.974, 22.352, 23.825], [-3.942, 15.289, 23.825], [-7.203, 15.036, 23.825], [-8.207, 18.063, 23.825], [-9.21, 21.09, 23.825], [-10.214, 24.117, 23.825], [-11.218, 27.144, 23.825], [-6.451, 12.766, 26.758], [-7.454, 15.793, 26.758], [-8.458, 18.82, 26.758], [-9.461, 21.847, 26.758], [-10.465, 24.874, 26.758], [-4.694, 17.559, 26.758], [-5.698, 20.586, 26.758], [-11.719, 18.568, 26.758], [-12.723, 21.595, 26.758], [-13.727, 24.622, 26.758]]}, "structure_relaxed_by_DFT": {"cell_angstrom": [[5.018, 5.045, 0.0], [-10.036, 10.09, 0.0], [0.0, 0.0, 32.258]], "elements": ["O", "O", "O", "O", "O", "O", "O", "O", "Hf", "Hf", "Hf", "Hf", "Hf", "Hf", "Hf", "Hf", "O", "O", "O", "O", "O", "O", "O", "O", "O", "O", "O", "O", "O", "O", "O", "O", "Hf", "Hf", "Hf", "Hf", "Hf", "Hf", "Hf", "Hf", "O", "O", "O", "O", "O", "O", "O", "O", "O", "O", "O", "O", "O", "O", "O", "O", "Hf", "Hf", "Hf", "Hf", "Hf", "Hf", "Hf", "Hf", "O", "O", "O", "O", "O", "O", "O", "O", "O", "O", "O", "O", "O", "O", "O", "O", "Hf", "Hf", "Hf", "Hf", "Hf", "Hf", "Hf", "Hf", "O", "O", "O", "O", "O", "O", "O", "O", "Sn", "Sn", "Sn", "Sn", "Sn", "Sn", "Sn", "Sn", "Sn", "Sn", "Sn", "Sn", "Sn", "Sn", "Sn", "Sn", "Sn", "Sn", "Sn", "Sn", "Sn", "Sn", "Sn", "Sn", "Sn", "Sn", "Sn", "Sn", "Sn", "Sn", "Sn", "Sn", "Sn", "Sn", "Sn", "Sn", "Sn", "Sn", "Sn", "Sn"], "positions_angstrom": [[0.029, 6.309, 5.5], [-4.989, 6.309, 5.5], [-4.989, 11.354, 5.5], [0.029, 1.264, 5.5], [-2.546, 9.019, 5.725], [-7.564, 9.019, 5.725], [2.472, 3.974, 5.725], [-2.546, 3.974, 5.725], [-3.812, 7.586, 6.446], [-3.812, 12.631, 6.446], [1.206, 2.541, 6.446], [1.206, 7.586, 6.446], [-1.207, 10.19, 6.627], [-6.225, 10.19, 6.627], [3.811, 5.145, 6.627], [-1.207, 5.145, 6.627], [-2.273, 6.712, 7.285], [-2.273, 11.757, 7.285], [-7.291, 11.757, 7.285], [2.745, 6.712, 7.285], [-4.897, 8.863, 7.59], [-4.897, 13.908, 7.59], [0.121, 3.818, 7.59], [0.121, 8.863, 7.59], [-4.887, 6.352, 8.073], [-4.887, 11.396, 8.073], [0.131, 1.307, 8.073], [0.131, 6.352, 8.073], [-2.229, 9.333, 8.456], [-7.247, 9.333, 8.456], [2.789, 4.288, 8.456], [-2.229, 4.288, 8.456], [-1.204, 7.609, 9.026], [-6.222, 7.609, 9.026], [-6.222, 12.653, 9.026], [-1.204, 2.564, 9.026], [-3.864, 10.125, 9.335], [-8.882, 10.125, 9.335], [1.154, 5.08, 9.335], [-3.864, 5.08, 9.335], [-2.871, 6.874, 9.875], [-2.871, 11.919, 9.875], [-7.889, 11.919, 9.875], [2.147, 6.874, 9.875], [-0.204, 8.826, 10.414], [-5.222, 8.826, 10.414], [-5.222, 13.871, 10.414], [-0.204, 3.781, 10.414], [-0.204, 6.303, 10.576], [-5.222, 6.303, 10.576], [-5.222, 11.348, 10.576], [-0.204, 1.258, 10.576], [-2.861, 9.375, 11.095], [-7.874, 9.37, 11.089], [2.157, 4.328, 11.092], [-2.857, 4.326, 11.09], [-3.86, 7.599, 11.655], [-3.867, 12.642, 11.652], [1.158, 2.553, 11.655], [1.149, 7.597, 11.652], [-1.199, 10.119, 11.961], [-6.222, 10.118, 11.966], [3.818, 5.072, 11.958], [-1.206, 5.074, 11.966], [-2.213, 6.815, 12.502], [-2.208, 11.869, 12.518], [-7.232, 11.856, 12.504], [2.808, 6.823, 12.514], [-4.894, 8.85, 12.938], [-4.896, 13.903, 12.903], [0.119, 3.803, 12.936], [0.122, 8.858, 12.904], [-4.896, 6.309, 13.423], [-4.872, 11.356, 13.39], [0.122, 1.264, 13.414], [0.143, 6.306, 13.39], [-2.28, 9.26, 13.705], [-7.305, 9.251, 13.711], [2.731, 4.204, 13.695], [-2.288, 4.205, 13.72], [-1.193, 7.661, 14.326], [-6.256, 7.642, 14.32], [-6.211, 12.707, 14.326], [-1.247, 2.586, 14.317], [-3.812, 10.099, 14.584], [-8.831, 10.115, 14.611], [1.195, 5.034, 14.578], [-3.816, 5.067, 14.623], [-2.53, 6.528, 15.226], [-2.586, 11.571, 15.244], [-7.546, 11.569, 15.229], [2.438, 6.494, 15.236], [0.04, 8.737, 15.466], [-5.033, 8.801, 15.524], [-4.986, 13.803, 15.464], [-0.003, 3.713, 15.522], [-5.096, 18.816, 17.972], [-6.082, 21.741, 18.131], [-12.1, 19.722, 18.084], [-13.146, 22.842, 18.089], [-4.099, 15.777, 18.07], [-7.051, 14.64, 18.097], [-8.077, 17.678, 18.122], [-9.116, 20.76, 18.028], [-10.059, 23.679, 17.95], [-11.064, 26.666, 18.151], [-6.562, 13.103, 20.772], [-7.574, 16.099, 20.781], [-8.56, 19.132, 20.784], [-9.557, 22.117, 20.775], [-10.545, 25.149, 20.821], [-4.602, 17.272, 20.799], [-5.595, 20.306, 20.831], [-11.641, 18.285, 20.776], [-12.619, 21.302, 20.752], [-13.622, 24.344, 20.764], [-4.946, 18.323, 23.696], [-5.949, 21.35, 23.696], [-11.971, 19.332, 23.696], [-12.974, 22.359, 23.696], [-3.942, 15.296, 23.696], [-7.204, 15.044, 23.696], [-8.207, 18.071, 23.696], [-9.211, 21.098, 23.696], [-10.214, 24.124, 23.696], [-11.218, 27.152, 23.696], [-6.451, 12.774, 26.63], [-7.454, 15.8, 26.63], [-8.458, 18.827, 26.63], [-9.462, 21.854, 26.63], [-10.465, 24.881, 26.63], [-4.695, 17.566, 26.63], [-5.698, 20.593, 26.63], [-11.72, 18.575, 26.63], [-12.723, 21.602, 26.63], [-13.727, 24.629, 26.63]]}, "run_times": ["search of a film's placings with PET-MAD (136 atoms): 121 s on 16 vCPUs (AMD EPYC).", "r²SCAN+rVV10 relaxation of a slab, 5 runs (40 to 136 atoms): 41 to 455 s each on 16 vCPUs (AMD EPYC).", "r²SCAN+rVV10 levels of a slab (136 atoms): 148 s on 16 vCPUs (Intel Xeon)."]}